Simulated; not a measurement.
{"formula": "V4W", "space_group": "R-3m", "property": "electric field gradients and quadrupole couplings", "method": {"name": "r²SCAN", "program": "dft", "known_error": "In our tests on 74 crystals, none a known magnet or with a U, 83 quadrupole couplings lay typically 10% from the measured ones, but small ones can be far off, and in four salts with nearly degenerate d orbitals Fe's Mössbauer splittings were mostly 1.6 to 3 times too large."}, "notes": ["The gradients are for atoms at rest. Vzz is the tensor's principal value of largest size. A coupling is the size of eQVzz/h, for the isotope's tabulated quadrupole moment Q (Stone, IAEA, INDC(NDS)-0833, 2021). A site's number counts its element's sites in the structure's order.", "Spin–orbit coupling is left out, which can move the gradients at and beside W. In our tests it moved some heavy elements' by next to nothing, and Bi's in Bi₂Se₃ by over half.", "We haven't compared a gradient at W with measurement, so the known error doesn't cover it.", "The gradients are those of the magnetic state, whose order, uneven filling of the orbitals or slight distortion can give a site a gradient or an asymmetry that the structure's symmetry forbids. Where it makes a site's atoms differ, the largest is given. An NQR line leaves out the hyperfine field of that order, which would split it."], "caution": "Some of these results are doubtful; see the notes after them.", "values": {"sites": {"V1": {"Vzz_1e21_V_per_m2": -0.77, "asymmetry": 0.0, "Vzz_axis": "along c (along its bonds to V and W)", "isotope": "51V", "quadrupole_coupling_size_MHz": 0.969, "highest_NQR_line_MHz": 0.208}, "V2": {"Vzz_1e21_V_per_m2": 0.65, "asymmetry": 0.0, "Vzz_axis": "along c (towards a neighbouring V)", "isotope": "51V", "quadrupole_coupling_size_MHz": 0.817, "highest_NQR_line_MHz": 0.175}, "W": {"Vzz_1e21_V_per_m2": -3.63, "asymmetry": 0.0}}}, "structure": {"cell": {"a": 4.264, "c": 13.153}, "sites": [["V", "6c", 0, 0, 0.1976], ["V", "6c", 0, 0, 0.401], ["W", "3a", 0, 0, 0]], "relaxed_in": "r²SCAN", "starting_structure": "a calculated one from the Alexandria database"}, "ground_state": {"method": "r²SCAN", "program": "dft", "energy_above_hull_meV_per_atom": 3, "magnetic_order": "antiferromagnetic", "kind_of_order_is_decided_in_this_method": false}, "notes_on_the_results": {"notes": ["By Löwdin's projections, V1's d orbitals hold 3.99 electrons, and dxy + dx²−y² − (dxz + dyz)/2 − dz² is 0.00, with z along the axis of Vzz; V2's d orbitals hold 4.00 electrons, and dxy + dx²−y² − (dxz + dyz)/2 − dz² is +0.03, with z along the axis of Vzz. These counts move charge from anions to cations, so they compare only between sites with like neighbours, and to about 0.03 electron. A positive imbalance makes Vzz more positive, but uneven p orbitals, which aren't counted, often outweigh it.", "At W, a coarser mesh of k-points may change the gradient by up to a quarter, or by 0.04 × 10²¹ V/m² where it is small.", "The remaining notes are on the crystal's structure and ground state.", "The magnetic order is undecided, since the lowest states are too close to rank with confidence. DFT often gives a metal weak moments that the real one lacks, so this one's may not be real."]}, "run_times": {"this_property": ["r²SCAN single point with electric field gradients, 2 runs (10 atoms, spin-polarised): 39 s (1,350 k-points) and 62 s (3,200 k-points) on 16 vCPUs (AMD EPYC).", "r²SCAN single point (10 atoms, 800 k-points, spin-polarised): 26 s on 16 vCPUs (AMD EPYC).", "Together these used 34 vCPU-minutes."]}}